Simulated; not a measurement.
{"formula": "La3CoAg", "space_group": "C2/m", "property": "optical response and colour of a metal", "method": {"name": "r²SCAN", "program": "dft", "known_error": "In our tests on 21 metals, its reflectance near 633 nm missed the measured one by 4 percentage points in the median, but by 19 to 28 in copper, TiN and AuAl₂, and in an earlier test by 38 in VN."}, "notes": ["The spectrum is that of independent particles, without local fields or spin–orbit coupling. The free electrons' damping isn't calculated, but taken as 0.1 eV. The transitions between bands are smeared by 0.1 eV, and their lifetimes, which would smooth peaks and dips, are left out.", "A reflectance is a flat surface's at normal incidence, and the colour is that of its mirror reflection in daylight. They and ε are means over polarisations. The film is free-standing and has that mean ε, and the sunlight is AM1.5G. The sphere is far smaller than the wavelength, and a value for a range is a mean over photon energy.", "r²SCAN puts the filled d bands of Ag too high, so any transitions from them begin too low, in a true metal by some tenths of an eV. r²SCAN misplaces the f levels of La, so the transitions from or to them are unreliable.", "The lowest plasmon is taken as the first energy at which ε₁ rises through zero with an ε₂ under 2, or under 5 if that zero is sharp. The strongest peak of energy loss can lie far higher. Over 8 eV ε₁ often grazes zero, so the plasmon can be many eV wide, and another zero could have counted. Its energy hasn't been tested against measurement.", "The remaining notes are on the crystal's structure and ground state.", "r²SCAN puts the magnetic metals Cr, Fe and Co too low in energy beside many of their compounds, so one that has been made can seem unstable, most of all where that element is among its competing phases."], "caution": "The crystal's structure or ground state is in some doubt; see the notes after the results.", "structure": {"cell": {"a": 12.39, "b": 5.495, "c": 9.114, "beta": 115.03}, "sites": [["La", "4i", 0.0971, 0, 0.2416], ["La", "4i", 0.1674, 0, 0.6571], ["La", "4i", 0.3754, 0, 0.0917], ["Co", "4i", 0.1274, 0, 0.9406], ["Ag", "4i", 0.4024, 0, 0.5421]], "relaxed_in": "r²SCAN", "starting_structure": "a calculated one from the Alexandria database"}, "values": {"unscreened_plasma_energy_of_free_electrons_eV": 2.13, "least_unscreened_plasma_energy_over_polarisations_eV": 1.88, "polarisation_of_plasmon_and_onset": "in the direction in which the crystal conducts best", "lowest_plasmon_eV": 9.96, "interband_onset_eV": null, "reflectance_percent": {"450 nm": 57, "550 nm": 58, "633 nm": 60, "650 nm": 61}, "permittivity_at_633_nm": {"ε1": -5.6, "ε2": 21}, "interband_ε2": {"0.5 eV": 86, "0.75 eV": 61, "1 eV": 44, "1.25 eV": 34, "1.5 eV": 30, "2 eV": 21, "3 eV": 11, "5 eV": 4.6}, "plasmonic_quality_−ε1/ε2_at_633_nm": 0.27, "colour_CIELAB": {"L*": 81, "a*": 0, "b*": 2, "C*": 2}, "sunlight_absorbed_by_an_opaque_piece_percent": 38, "daylight_through_a_10_nm_film_percent": 23, "width_of_hyperbolic_range_eV": 0.0, "absorption_of_a_small_sphere_in_water_um2_per_um3": {"400 to 700 nm": 17, "700 to 1350 nm": 4.6}, "mean_interband_ε2_from_800_to_2500_nm": 47}, "ground_state": {"method": "r²SCAN", "program": "dft", "energy_above_hull_meV_per_atom": 67, "magnetic_order": "none"}, "notes_on_the_results": {"notes": ["The free electrons' plasma energy is 2.13 eV (2.4 at 6° from c, 2.0 nearly perpendicular to the bc plane and 1.9 along b). The plasmon is given for light polarised in the direction in which the crystal conducts best. With the transitions between bands, the lowest plasmon lies at 9.96 eV, where that polarisation's ε₁ rises through zero and ε₂, with the free electrons' part, is 0.95.", "For light polarised in the direction in which the crystal conducts best, the ε₂ of the transitions between bands is already over 1 at 0.3 eV, the lowest energy that is looked at, so no onset is given. A clear window, in which it stays under 1 just above the plasmon, is looked for only where the plasmon lies under 5 eV.", "At 633 nm, depending on the polarisation, the reflectance runs from 57 to 62%, a contrast of 5 points.", "The absorption of a small sphere of it in water has no strong, clear peak between 0.5 and 5 eV, but rises to 115 μm² per μm³ by 5 eV. The sphere's plasmon needs ε₁ near −3.5 and a small ε₂.", "From 0.3 eV, the lowest energy that is looked at, to 0.80 eV, ε₁ is negative for one polarisation and positive for another. But to count as hyperbolic it has to be larger in size than ε₂ in both, and no such range is 0.05 eV wide. Within that stretch it comes nearest at 0.40 eV, where ε is −29 + 111i nearly perpendicular to the ab plane and 29 + 111i along b.", "The remaining notes are on the crystal's structure and ground state.", "The crystal lies 67 meV per atom above another structure of this formula, one built by analogy with a form of La₃RuAg, in space group Pnma."]}, "run_times": {"this_property": ["r²SCAN single point with independent-particle optics (10 atoms, 240 k-points, 229 bands, k·p interpolation between the k-points): 97 s on 16 vCPUs (AMD EPYC)."]}}